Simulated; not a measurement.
{"formula": "MnVF4", "space_group": "P2_1/c", "property": "band gap", "method": {"name": "HSE06, without phonons or spin–orbit coupling", "program": "dft", "known_error": "In our tests on 44 magnetic insulators of 3d metals, HSE06 missed the measured gap, mostly an edge of absorption, by 0.7 eV on average, and was usually too wide."}, "notes": ["Excitations within a partly filled d shell can absorb light far below this gap.", "Coordinates of k are in the reciprocal axes of the conventional cell.", "The remaining notes are on the crystal's structure and ground state.", "r²SCAN+U can choose the wrong magnetic order, or give one to a crystal that really has none."], "caution": "The crystal's structure or ground state is in some doubt; see the notes after the results.", "values": {"band_gap_eV": 3.21, "gap_type": "indirect", "valence_top_at": "zone-boundary point k = (0.5, 0, −0.5)", "conduction_bottom_at": "Γ", "least_direct_gap_eV": 3.26, "least_direct_gap_at": "Γ", "sizes_of_the_largest_moments_within_atomic_spheres_μB": {"Mn": 4.26, "V": 2.29}}, "structure": {"cell": {"a": 5.859, "b": 4.841, "c": 5.847, "beta": 111.51}, "sites": [["Mn", "2a", 0, 0, 0], ["V", "2d", 0.5, 0, 0.5], ["F", "4e", 0.1548, 0.1887, 0.3526], ["F", "4e", 0.35, 0.6981, 0.6577]], "relaxed_in": "r²SCAN+U (U = 1.7 eV on Mn and 1 eV on V)", "starting_structure": "a calculated one from the Alexandria database"}, "ground_state": {"method": "r²SCAN+U", "program": "dft", "energy_above_hull_meV_per_atom": 2, "band_gap_eV": 2.19, "magnetic_order": "antiferromagnetic"}, "notes_on_the_results": {"notes": ["The remaining notes are on the crystal's structure and ground state.", "In rougher runs, whose k-points may differ, another magnetic order has nearly the lowest one's energy, and a gap in r²SCAN+U that is about 0.3 eV narrower."]}, "run_times": {"this_property": ["HSE06 single point with band energies (12 atoms, 75 k-points, bands at 7 k-points, spin-polarised): 45 s on 16 vCPUs (AMD EPYC)."]}}